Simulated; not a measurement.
{"formula": "CdCN3H6I3", "space_group": "Cc", "property": "large polarons", "method": {"name": "r²SCAN+rVV10, by Fröhlich's model and Feynman's solution of it, from the band masses, the Born charges and the vibrations at Γ, with the response to a field in r²SCAN", "program": "dft", "known_error": "In our tests on six simple semiconductors and halides, the electrons' coupling lay within 20% of the value that follows from measurements in five (listed by Devreese, arXiv:cond-mat/0004497) and was half of it in CuCl (whose measured phonon we took from memory), and holes, edges of d or f bands and compounds of Pb, Bi or Po weren't tested."}, "notes": ["Spin–orbit coupling is left out. Where an edge is made of the levels of I, other than s levels, it can change that carrier's mass severalfold, and the other values change with the mass.", "Masses are in electron masses, at the polar phonons' energy from each band edge, and α is the Fröhlich coupling. The model leaves out short-range forces, which can trap a carrier whatever its α.", "Here k is in the reciprocal vectors of the cell that is given.", "The remaining notes are on the crystal's structure and ground state.", "The gap in r²SCAN+rVV10 is typically 20 to 30% too narrow, by our tests.", "With spin–orbit coupling a gap in r²SCAN+rVV10 is usually too narrow, so it needn't be nearer the real one than the gap without."], "caution": "Some of these results are doubtful; see the notes after them.", "values": {"electron_frohlich_coupling": null, "electron_polaron_binding_meV": null, "electron_polaron_mass_m_e": null, "hole_frohlich_coupling": null, "hole_polaron_binding_meV": null, "hole_polaron_mass_m_e": null, "mean_longitudinal_polar_phonon_meV": null}, "structure": {"cell": {"a": 8.247, "b": 16.188, "c": 8.092, "beta": 106.2}, "sites": [["Cd", "4a", 0, 0.0463, 0], ["C", "4a", 0.0376, 0.3182, 0.5825], ["N", "4a", 0.0177, 0.355, 0.431], ["N", "4a", 0.0175, 0.3611, 0.7153], ["N", "4a", 0.082, 0.2391, 0.6022], ["H", "4a", 0.0162, 0.331, 0.8244], ["H", "4a", 0.0224, 0.3215, 0.327], ["H", "4a", 0.0939, 0.2109, 0.7161], ["H", "4a", 0.11, 0.2065, 0.5075], ["H", "4a", 0.4624, 0.0825, 0.1946], ["H", "4a", 0.4701, 0.0871, 0.9118], ["I", "4a", 0.0559, 0.2121, 0.0782], ["I", "4a", 0.2828, 0.0477, 0.5056], ["I", "4a", 0.295, 0.4504, 0.1498]], "relaxed_in": "r²SCAN+rVV10", "starting_structure": "a calculated one from the Materials Project"}, "ground_state": {"method": "r²SCAN+rVV10", "program": "dft", "energy_above_hull_meV_per_atom": 14, "magnetic_order": "none"}, "notes_on_the_results": {"notes": ["A polar vibration is so soft that the coupling depends on small errors in the forces. The lowest polar one lies at 19 cm⁻¹, and its kinetic energy is 70% I and 20% N. Adding (2.5 meV)² to the square of each vibration's energy changes the coupling by more than our limit of 8%.", "ε∞ is 3.37 and ε₀ is 6.35, and 1/ε∞ − 1/ε₀, as a mean over directions, is 0.138. The longitudinal polar modes that screen most lie between 5 and 64 meV. One mean stands for them only roughly. Of all this, only ε∞ counts as a value.", "Electrons, at Γ: the conductivity mass is 0.39, and α uses ⟨√m⟩² = 0.40. Summed over the polar modes, α is 2.65, and with a mean phonon of 20 meV the length √(ħ/2mω) is 21.8 Å. The polaron is bound by 54.5 meV, and its mass is 0.67. None of these numbers for the electrons counts as a value, since they rest on that soft vibration.", "Holes, at the zone-boundary point k = (0.5, 0.5, 0): the conductivity mass is 1.8, and α uses ⟨√m⟩² = 3.3. Summed over the polar modes, α is 6.89, and with a mean phonon of 21 meV the length √(ħ/2mω) is 7.3 Å. The polaron is bound by 170 meV, and its mass is 240. With the band's anisotropy, the coupling is taken to add to the polaron's mass as α = 10.34 would in a round band. By direction and band, the masses run from about 0.82 to 39 or more, so one mass stands for them only roughly. The polaron's binding and mass are unsure, since so strongly coupled a carrier may well trap itself and hop, which a large polaron's model doesn't describe. None of these numbers for the holes counts as a value, since they rest on that soft vibration, and since in r²SCAN+rVV10 another valley at Γ, or a flat stretch of the band, lies within 0.05 eV of their edge, and the model leaves that out.", "The lowest vibration at Γ, at 19 cm⁻¹, is too near zero to tell whether the crystal would distort."]}, "run_times": {"this_property": ["r²SCAN+rVV10 finite-difference Γ-point phonons with their ground state (28 atoms, 3×3×3 k-mesh): 6.9 min on 16 vCPUs (AMD EPYC).", "r²SCAN DFPT permittivity and Born charges with their ground state (28 atoms, 3×3×3 k-mesh, further k-points of its own for the field's response): 43 s on 16 vCPUs (AMD EPYC).", "r²SCAN+rVV10 single point with band energies, 4 runs (28 atoms, 3×3×3 k-mesh): from 12 s (bands at 5 k-points) to 77 s (bands at 189 k-points) on 16 vCPUs (Intel Xeon), summing to 2.7 min.", "Together these used 2.8 vCPU-hours."]}}